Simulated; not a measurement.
{"formula": "TmNi2B2C", "space_group": "I4/mmm", "property": "relaxed structure and ground state", "method": {"name": "rVV10", "program": "VASP 6.6.1", "in_general": "The crystal is relaxed with density functional theory in VASP, a plane-wave PAW code, using rVV10, a nonlocal van der Waals functional, with spin. DFT starts from a learned potential's guess (PET-MAD or PET-OMat) where that lies near the starting structure, and from the starting structure too where the guess goes far. A few collinear magnetic orders are tried wherever a moment survives, and the relaxation keeps the starting symmetry unless such an order lowers it. All this is at 0 K, for perfectly ordered crystals, without zero-point energy, spin–orbit coupling or a Hubbard U. VASP gives the energies, forces and stresses, and our own optimiser moves the atoms and the cell, with the stress corrected for the finite cutoff.", "caveats": ["Holding 4f in the core can leave false steps in formation energy against La and Lu, which keep it in the valence. We haven't measured them in rVV10. A frozen 4f shell overstates the lanthanides' contraction. In our r²SCAN tests against measured cells, insulators' volumes were typically 2% too large with Pr or Nd and 1 to 2% too small with Dy to Tm, against 0.5% too large with Y, La or Lu.", "Our PAW files hold the 4f electrons of Tm in the core, as those of a trivalent ion, so its 4f moments and levels are left out unless a method treats that shell by name."]}, "notes": ["Tm is calculated as trivalent, with its 4f electrons held in the core, so their moment and levels are left out.", "Holding 4f in the core can leave false steps in formation energy against La and Lu, which keep it in the valence. We haven't measured them in rVV10. A frozen 4f shell overstates the lanthanides' contraction. In our r²SCAN tests against measured cells, insulators' volumes were typically 2% too large with Pr or Nd and 1 to 2% too small with Dy to Tm, against 0.5% too large with Y, La or Lu."], "values": {"volume_Å3_per_atom": 10.86, "density_g_per_cm3": 8.15, "formation_energy_eV_per_atom": -0.483, "band_gap_eV": 0.0, "magnetic_order_without_4f_moments": "none"}, "structure": {"cell": {"a": 3.519, "c": 10.528}, "sites": [["Tm", "2a", 0, 0, 0], ["Ni", "4d", 0, 0.5, 0.25], ["B", "4e", 0, 0, 0.3589], ["C", "2b", 0, 0, 0.5]], "relaxed_in": "rVV10", "starting_structure": "a calculated one from the Materials Project", "before_relaxation": {"space_group": "I4/mmm", "cell": {"a": 3.493, "c": 10.482}, "sites": [["Tm", "2a", 0, 0, 0], ["Ni", "4d", 0, 0.5, 0.25], ["B", "4e", 0, 0, 0.358], ["C", "2b", 0, 0, 0.5]]}}, "notes_on_the_results": {"notes": ["Relaxed TmNi₂B₂C: space group I4/mmm, 6 atoms in the primitive cell, 10.86 Å³ per atom, 8.15 g/cm³", "Neighbours: Tm has 4 C at 2.49 Å, 8 B at 2.90 Å, 8 Ni at 3.17 Å and 4 Tm at 3.52 Å. Ni has 4 B at 2.10 Å, 4 Ni at 2.49 Å and 4 Tm at 3.17 Å [NiB₄ tetrahedron, angles 107 to 114°]. B has 1 C at 1.49 Å and 4 Ni at 2.10 Å. C has 2 B at 1.49 Å (180° apart) and 4 Tm at 2.49 Å.", "Formation energy: −0.483 eV per atom, from hcp Tm (space group P6_3/mmc), ferromagnetic fcc Ni (space group Fm-3m), α-rhombohedral B (space group R-3m) and graphite (space group P6_3/mmc).", "Magnetism: no moments. No lower state came from starting with parallel or opposed spins. Tm's 4f moment is left out, since its 4f electrons are held in the core.", "Band gap (rVV10): none, so it is a metal. The density of states at the Fermi level, averaged over about 0.1 eV, is 0.61 per eV per atom."]}, "run_times": {"this_calculation": ["VASP, rVV10 single point, 12 runs: from 27 s (6 atoms, 392 k-points, light settings) to 2.5 min (12 atoms, 200 k-points, spin-polarised, light settings) on 16 vCPUs, summing to 17 min.", "The learned potential PET-OMat, finite-difference Hessian to precondition DFT's relaxation, 2 runs (6 atoms): 8 to 11 s each on 4 vCPUs (AMD EPYC).", "VASP, rVV10 relaxation, 2 runs (6 atoms): 2.0 min (800 k-points, 3 steps) and 2.6 min (288 k-points, 4 steps) on 16 vCPUs.", "VASP, rVV10 single point with band energies (6 atoms, 800 k-points, bands at 172 k-points): 64 s on 16 vCPUs (AMD EPYC).", "Together these used 6.1 vCPU-hours."]}}